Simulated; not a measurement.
{"formula": "Fe2Cr3O12", "space_group": "P2_1/c", "property": "relaxed structure and formation energy", "method": {"name": "r²SCAN+U (U = 2.5 eV on Fe and 1 eV on Cr)", "program": "dft", "known_error": "On oxides and halides with a U in our tests, it missed measured formation enthalpies by 0.03 eV per atom and volumes by 1% on average. Its competing phases and elements may have used any of our builds. Put on one zero, their energies agreed within 0.13 meV per atom in nine of ten, but about one magnetic run in fifty ended in another state."}, "notes": ["The hull is built from a list of measured and predicted phases of these elements, in the same method. Most of those were relaxed by a learned potential and then loosely by DFT, which in a few left the potential's cell as it was.", "The energies of the metals with a U, and of O₂, F₂ and Cl₂, each have a shift that is fitted to measured formation enthalpies.", "A label such as Fe1 counts that element's sites, in the structure's order.", "The formation energy is relative to Fe's fitted energy, Cr's fitted energy and O₂'s fitted energy.", "In our tests on oxides, the gap in r²SCAN with a U missed measured ones by 0.5 eV on average, and was about as often too wide as too narrow.", "r²SCAN+U can choose the wrong magnetic order, or give one to a crystal that really has none."], "structure": {"cell": {"a": 8.81, "b": 9.024, "c": 15.016, "beta": 125.14}, "sites": [["Fe", "4e", 0.1286, 0.0347, 0.3795], ["Fe", "4e", 0.3705, 0.0316, 0.1179], ["Cr", "4e", 0.0377, 0.6171, 0.6434], ["Cr", "4e", 0.2512, 0.121, 0.6481], ["Cr", "4e", 0.4589, 0.7493, 0.9902], ["O", "4e", 0.0297, 0.7154, 0.1824], ["O", "4e", 0.0978, 0.0018, 0.2407], ["O", "4e", 0.1003, 0.0802, 0.6746], ["O", "4e", 0.1653, 0.0786, 0.5219], ["O", "4e", 0.1895, 0.6093, 0.613], ["O", "4e", 0.1702, 0.0762, 0.963], ["O", "4e", 0.2664, 0.6556, 0.9375], ["O", "4e", 0.2919, 0.2, 0.1669], ["O", "4e", 0.3627, 0.1392, 0.4353], ["O", "4e", 0.4427, 0.0258, 0.7297], ["O", "4e", 0.4664, 0.6798, 0.3922], ["O", "4e", 0.4684, 0.6191, 0.5683]], "relaxed_in": "r²SCAN+U (U = 2.5 eV on Fe and 1 eV on Cr)", "before_relaxation": {"source": "a calculated one from the Materials Project", "space_group": "P2_1/c", "cell": {"a": 8.768, "b": 9.152, "c": 15.113, "beta": 124.84}, "sites": [["Fe", "4e", 0.1283, 0.0316, 0.3804], ["Fe", "4e", 0.3683, 0.0264, 0.1157], ["Cr", "4e", 0.029, 0.6131, 0.6423], ["Cr", "4e", 0.2576, 0.1218, 0.6491], ["Cr", "4e", 0.454, 0.7475, 0.9912], ["O", "4e", 0.0144, 0.7187, 0.1795], ["O", "4e", 0.1155, 0.0001, 0.2468], ["O", "4e", 0.1149, 0.0721, 0.6831], ["O", "4e", 0.1604, 0.0764, 0.5212], ["O", "4e", 0.1671, 0.6092, 0.5997], ["O", "4e", 0.1852, 0.0608, 0.9562], ["O", "4e", 0.2497, 0.6647, 0.936], ["O", "4e", 0.2873, 0.1966, 0.1615], ["O", "4e", 0.3768, 0.124, 0.4462], ["O", "4e", 0.4599, 0.0341, 0.7285], ["O", "4e", 0.4622, 0.6696, 0.3956], ["O", "4e", 0.4825, 0.6331, 0.5828]]}}, "values": {"formation_energy_eV_per_atom": -1.632, "energy_above_hull_meV_per_atom": 0, "band_gap_eV": 2.28, "gap_is_direct": false, "least_direct_gap_eV": 2.31, "density_g_per_cm3": 3.13, "volume_Å3_per_atom": 14.36, "magnetic_order": "antiferromagnetic", "kind_of_order_is_decided_in_this_method": true, "net_moment_μB_per_formula_unit": 0.0, "dimensions_of_bonding": 3, "is_polar": false, "nearest_neighbours_Å": {"Cr–O": 1.63, "Fe–O": 1.96}, "neighbours": {"Fe1 and Fe2": "6 O at 1.96 to 2.03 Å [FeO₆ octahedron, angles 86 to 96°]", "Cr1, Cr2 and Cr3": "4 O at 1.63 to 1.64 Å [CrO₄ tetrahedron]", "O1, O2, O3, O4, O5, O6, O7, O8, O9, O10, O11 and O12": "1 Cr at 1.63 to 1.64 Å and 1 Fe at 1.96 to 2.03 Å (Cr–O–Fe 136 to 165°)"}, "shortest_distances_of_other_pairs_Å": {"Fe–Cr": 3.4}, "lowest_mixture_of_other_formulas": [{"formula": "Cr5O12", "space_group": "Pbcn", "share_of_atoms": 0.6, "formation_energy_eV_per_atom": -1.84, "structure_is_from": "the Materials Project"}, {"formula": "Fe2O3", "space_group": "R-3c", "share_of_atoms": 0.294, "formation_energy_eV_per_atom": -1.703, "structure_is_from": "the Materials Project"}, {"formula": "O2", "share_of_atoms": 0.106}], "energy_above_that_mixture_meV_per_atom": -27}, "notes_on_the_results": {"notes": ["DFT reaches this structure both by itself and after a learned potential has taken the relaxation's first steps. No distortion of lower symmetry was looked for, except any that an order of spins or orbitals brings, so the crystal may be unstable against one.", "Through its 6 O, each Fe shares corners with 6 Cr. Through its 4 O, each Cr shares corners with 4 Fe.", "Another structure of this formula, one from the Materials Project in space group Pbcn, lies 1 meV per atom above the crystal, which counts as a tie, and its volume is about 2% larger.", "Occupations of the d shells' natural orbitals, out of 1 for each spin, with U = 1 eV on Cr and 2.5 eV on Fe: Fe1, majority 0.99 × 3, 0.98 × 2 and minority 0.23, 0.22, 0.10 × 2, 0.09; Fe2, majority 0.99 × 3, 0.98 × 2 and minority 0.23 × 2, 0.10 × 2, 0.09; Cr1, 0.45, 0.44, 0.43, 0.42, 0.41 in both spins; Cr2, 0.44 × 3, 0.42 × 2 in both spins. Other sites are left out.", "The band gap is indirect, from the zone-boundary point k = (0.5, 0.5, 0) to a point near k = (0.21, 0, −0.16). The least direct gap lies at a point near k = (0.5, 0.33, 0). Here k is in the reciprocal axes of the conventional cell."]}, "run_times": {"relaxation_and_ground_state": ["The learned potential PET-OMat, first guess at the structure, which DFT may not use (68 atoms): 12 s on 4 vCPUs (Intel Xeon).", "r²SCAN+U single point, 4 runs (68 atoms, spin-polarised): from 4 s to 5 s (both of those: 12 k-points) on one H100 GPU, summing to 18 s.", "r²SCAN+U single point, 30 runs: from 14 s (68 atoms, 8 k-points, spin-polarised, light settings) to 2.5 min (68 atoms, 48 k-points, spin-polarised) on 16 vCPUs, summing to 20 min.", "r²SCAN+U single point, 27 runs (spin-polarised, light settings): from 24 s to 3.7 min (both of those: 68 atoms, 8 k-points) on 4 vCPUs, summing to 34 min.", "r²SCAN+U relaxation (68 atoms, 12 k-points, spin-polarised, 7 steps): 69 s on 16 vCPUs (AMD EPYC).", "r²SCAN+U relaxation (68 atoms, 8 k-points, spin-polarised, 6 steps): 6 s on one H100 GPU.", "r²SCAN+U single point with band energies, 3 runs (68 atoms, 48 k-points, spin-polarised): from 2.4 min (bands at 10 k-points) to 4.6 min (bands at 31 k-points) on 16 vCPUs, summing to 9.7 min.", "Together these used 10 vCPU-hours and 24 s of an H100."]}}